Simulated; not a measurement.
{"material": "amorphous Zn₁O₀.₈₆N₀.₁ on Si", "family": "amorphous insulators on silicon, germanium and other cubic channels", "design": {"channel": "Si", "host": "Zn", "guest": null, "share": 0.5, "nitrogen": 0.1}, "what": "one periodic stack of amorphous Zn₁O₀.₈₆N₀.₁ and Si(001), with two interfaces", "formula": "Zn82N10O83Si88", "method": "A stack is periodic, with two abrupt interfaces on Si(001), and has no native oxide, interlayer, hydrogen or fixed charge. The insulator has just enough extra anions to take the electrons of the faces' cut bonds. The insulator was melted and quenched between the faces by the learned potential PET-MAD, with every mass set to 25 u, under restraints that keep the channel whole, its back bonds free of anions, the anions apart and the film unpolarised. Then r²SCAN relaxed it for up to about eight steps at one k-point, with the channel's inner planes held, and lined up the two sides by the potentials at their atoms. The insulator's edges are medians over 6 cells of the glass alone, which PET-MAD quenched and r²SCAN relaxed. They are from PBE0 with 1/ε∞ of exact exchange, in one snapshot of PET-MAD's zero-point and 300 K vibrations. The channel's edges are HSE06's at r²SCAN's lattice, with the valence edge raised as spin–orbit coupling raises r²SCAN's. The code is our DFT code, but for the channel's lattice and spin–orbit shift and the glass's ε∞, which are VASP's.", "check_against_measurements": {"summary": "This method failed its check, against internal photoemission from one group on 12 channels and photoemission from seven groups on silicon. Between channels, a change in the insulator's conduction edge over the channel's valence edge was 0.68 eV off (root mean square), where 0.5 was allowed and predicting no change gives 0.70. A change of insulator was 0.69 eV off for electrons, against 0.64, and 0.87 for holes, against 0.92. Without silica, both were about twice as far off as predicting no change. Against internal photoemission, the conduction edges of insulators other than silica lay 0.5 eV too low on silicon, on average, and 0.5 eV too high on germanium. Barriers for holes were 0.7 eV too high on average, and Al₂O₃'s and HfO₂'s on silicon 0.9 to 2.3 eV too high. Nine of the alloy channels weren't compared, SiGe among them. The channel's gap, which the barrier for electrons subtracts, is unchecked, as are the density, the permittivity and the bonds.", "properties": {}}, "caveats": ["The potential feels no long-range field, and it sets where the ions near the interface end up, and so the interface's dipole. Melting eight pairs again in r²SCAN moved their mean barriers by up to 0.7 eV, and the standard errors leave that out.", "A stack has a gap if r²SCAN gives it over 0.3 eV at its one k-point. The others are averaged in, and the mean is unsound if they are the majority.", "By our own rule, a cell is partly crystallised if its cations' strongest Bragg peak is over half a perfect crystal's. Glassy ones have 0.15 to 0.4 of it, and some lie between.", "The hybrid's gaps of these glasses can miss those of real films by about 2 eV either way. Silica's is 9.9 eV against a measured 8.9 (Afanas'ev and Stesmans, 2000)."], "this_stack": {"electron_barrier_ev": null, "hole_barrier_ev": null, "r2scan_gap_at_one_k_point_ev": 0.016}, "mean_of_all_stacks": {"electron_barrier_ev": null, "hole_barrier_ev": null, "percent_with_a_gap": 10.0}, "partly_crystallised": false, "strongest_bragg_peak_of_the_cations": 0.19, "mean_atom_of_the_channel_faces": {"bonds_to_insulator_anions": 2.0, "bonds_to_insulator_cations": 0.062, "bonds_along_the_face": 0.0, "share_with_under_four_bonds": 0.0}, "largest_force_left_ev_angstrom": 0.047, "quench_ps": 15.6, "structure_from_learned_potential": {"lattice_angstrom": [[10.88, 0.0, 0.0], [0.0, 10.88, 0.0], [0.0, 0.0, 34.871]], "sites_fractional": [["Si", 0.9788, 0.9989, 0.3903], ["Si", 0.2829, 0.266, 0.3939], ["Si", 0.9893, 0.4692, 0.3988], ["Si", 0.2713, 0.7551, 0.3886], ["Si", 0.4727, 0.9728, 0.3924], ["Si", 0.7759, 0.2669, 0.3857], ["Si", 0.4862, 0.4892, 0.3887], ["Si", 0.7813, 0.7793, 0.3957], ["Si", 0.1297, 0.3713, 0.3558], ["Si", 0.378, 0.1222, 0.3522], ["Si", 0.1238, 0.8767, 0.3547], ["Si", 0.3759, 0.6208, 0.3479], ["Si", 0.6291, 0.3797, 0.3512], ["Si", 0.876, 0.1248, 0.3463], ["Si", 0.6299, 0.8742, 0.3547], ["Si", 0.8829, 0.6229, 0.3579], ["Si", 0.0071, 0.253, 0.3122], ["Si", 0.2478, 0.0, 0.3134], ["Si", 0.0009, 0.7486, 0.3147], ["Si", 0.2459, 0.4957, 0.3124], ["Si", 0.5026, 0.25, 0.3129], ["Si", 0.745, 0.9979, 0.3117], ["Si", 0.505, 0.7517, 0.3127], ["Si", 0.7555, 0.5071, 0.3139], ["Si", 0.125, 0.125, 0.273], ["Si", 0.375, 0.375, 0.273], ["Si", 0.125, 0.625, 0.273], ["Si", 0.375, 0.875, 0.273], ["Si", 0.625, 0.125, 0.273], ["Si", 0.875, 0.375, 0.273], ["Si", 0.625, 0.625, 0.273], ["Si", 0.875, 0.875, 0.273], ["Si", 0.0, 0.0, 0.234], ["Si", 0.25, 0.25, 0.234], ["Si", 0.0, 0.5, 0.234], ["Si", 0.25, 0.75, 0.234], ["Si", 0.5, 0.0, 0.234], ["Si", 0.75, 0.25, 0.234], ["Si", 0.5, 0.5, 0.234], ["Si", 0.75, 0.75, 0.234], ["Si", 0.125, 0.375, 0.195], ["Si", 0.375, 0.125, 0.195], ["Si", 0.125, 0.875, 0.195], ["Si", 0.375, 0.625, 0.195], ["Si", 0.625, 0.375, 0.195], ["Si", 0.875, 0.125, 0.195], ["Si", 0.625, 0.875, 0.195], ["Si", 0.875, 0.625, 0.195], ["Si", 0.0, 0.25, 0.156], ["Si", 0.25, 0.0, 0.156], ["Si", 0.0, 0.75, 0.156], ["Si", 0.25, 0.5, 0.156], ["Si", 0.5, 0.25, 0.156], ["Si", 0.75, 0.0, 0.156], ["Si", 0.5, 0.75, 0.156], ["Si", 0.75, 0.5, 0.156], ["Si", 0.125, 0.125, 0.117], ["Si", 0.375, 0.375, 0.117], ["Si", 0.125, 0.625, 0.117], ["Si", 0.375, 0.875, 0.117], ["Si", 0.625, 0.125, 0.117], ["Si", 0.875, 0.375, 0.117], ["Si", 0.625, 0.625, 0.117], ["Si", 0.875, 0.875, 0.117], ["Si", 0.9997, 0.9981, 0.078], ["Si", 0.2487, 0.2503, 0.0783], ["Si", 0.9929, 0.5056, 0.0775], ["Si", 0.2463, 0.7562, 0.0777], ["Si", 0.4988, 0.0018, 0.0759], ["Si", 0.7466, 0.2523, 0.0767], ["Si", 0.5014, 0.5001, 0.078], ["Si", 0.7499, 0.7523, 0.0763], ["Si", 0.1222, 0.3813, 0.0418], ["Si", 0.3694, 0.1257, 0.037], ["Si", 0.1214, 0.8761, 0.0363], ["Si", 0.3758, 0.6323, 0.0418], ["Si", 0.6226, 0.3767, 0.0362], ["Si", 0.8703, 0.1198, 0.04], ["Si", 0.6307, 0.8834, 0.036], ["Si", 0.871, 0.626, 0.0348], ["Si", 0.0093, 0.2379, 0.0061], ["Si", 0.2152, 0.0298, 0.997], ["Si", 0.984, 0.7661, 0.9954], ["Si", 0.2638, 0.4939, 0.0048], ["Si", 0.4681, 0.2769, 0.9994], ["Si", 0.7812, 0.9818, 0.9942], ["Si", 0.5154, 0.7384, 0.002], ["Si", 0.7183, 0.5267, 0.9949], ["Zn", 0.1416, 0.4966, 0.4857], ["Zn", 0.5801, 0.1617, 0.4463], ["O", 0.7335, 0.7426, 0.4376], ["O", 0.5222, 0.5915, 0.6465], ["Zn", 0.4312, 0.0169, 0.651], ["Zn", 0.3405, 0.2557, 0.714], ["Zn", 0.7303, 0.9278, 0.6401], ["O", 0.0094, 0.8928, 0.8799], ["O", 0.0763, 0.726, 0.6086], ["O", 0.8536, 0.5899, 0.639], ["O", 0.1641, 0.2422, 0.7117], ["Zn", 0.22, 0.6314, 0.6308], ["Zn", 0.9718, 0.2806, 0.5366], ["Zn", 0.8454, 0.0953, 0.9], ["Zn", 0.0258, 0.1775, 0.7465], ["O", 0.0156, 0.1398, 0.8947], ["O", 0.2726, 0.2288, 0.4397], ["O", 0.7458, 0.1084, 0.646], ["Zn", 0.7476, 0.0922, 0.7306], ["O", 0.1386, 0.6079, 0.8787], ["Zn", 0.4707, 0.6933, 0.9153], ["O", 0.8806, 0.872, 0.9848], ["O", 0.9804, 0.1164, 0.8056], ["N", 0.6107, 0.9882, 0.7485], ["Zn", 0.589, 0.6332, 0.833], ["N", 0.9199, 0.0638, 0.7186], ["N", 0.1741, 0.3295, 0.8226], ["O", 0.1136, 0.1394, 0.99], ["Zn", 0.3655, 0.9667, 0.5659], ["O", 0.2959, 0.7898, 0.6481], ["O", 0.9069, 0.2848, 0.5906], ["Zn", 0.3559, 0.2625, 0.6194], ["Zn", 0.3878, 0.9256, 0.9301], ["Zn", 0.3336, 0.4154, 0.9368], ["N", 0.6768, 0.2331, 0.8023], ["O", 0.3921, 0.5422, 0.9035], ["Zn", 0.8373, 0.3515, 0.9265], ["Zn", 0.1477, 0.8889, 0.6202], ["Zn", 0.4263, 0.4896, 0.6835], ["O", 0.7321, 0.2367, 0.8998], ["Zn", 0.4709, 0.1948, 0.5448], ["O", 0.751, 0.0361, 0.9518], ["O", 0.4966, 0.8484, 0.5798], ["Zn", 0.8425, 0.3791, 0.7166], ["Zn", 0.6951, 0.2335, 0.5115], ["O", 0.538, 0.2693, 0.4891], ["Zn", 0.8379, 0.8311, 0.8917], ["O", 0.1773, 0.3047, 0.6181], ["Zn", 0.3661, 0.5877, 0.7676], ["Zn", 0.3993, 0.3498, 0.4632], ["O", 0.5057, 0.2236, 0.9583], ["Zn", 0.1211, 0.3623, 0.6697], ["Zn", 0.8995, 0.9666, 0.5562], ["O", 0.7655, 0.7897, 0.6803], ["O", 0.4012, 0.7484, 0.7425], ["O", 0.7689, 0.9684, 0.8648], ["Zn", 0.1404, 0.426, 0.868], ["Zn", 0.1031, 0.4147, 0.7802], ["O", 0.3998, 0.0562, 0.5183], ["O", 0.0384, 0.7167, 0.9547], ["Zn", 0.9074, 0.1918, 0.4506], ["Zn", 0.6395, 0.8718, 0.7081], ["Zn", 0.5972, 0.075, 0.8018], ["Zn", 0.1814, 0.0824, 0.6822], ["O", 0.8602, 0.6651, 0.8905], ["O", 0.4561, 0.7929, 0.9626], ["O", 0.8787, 0.6203, 0.5499], ["Zn", 0.652, 0.3002, 0.8532], ["O", 0.6518, 0.1306, 0.5564], ["Zn", 0.7219, 0.5797, 0.5441], ["Zn", 0.1073, 0.7413, 0.7743], ["O", 0.0141, 0.0895, 0.4249], ["Zn", 0.9778, 0.9053, 0.7157], ["O", 0.9897, 0.4163, 0.902], ["O", 0.9426, 0.3277, 0.6714], ["Zn", 0.5264, 0.8292, 0.7754], ["O", 0.0431, 0.4999, 0.44], ["O", 0.3749, 0.8605, 0.3968], ["Zn", 0.6214, 0.2685, 0.6674], ["Zn", 0.363, 0.1705, 0.8876], ["Zn", 0.0601, 0.7464, 0.8534], ["O", 0.9561, 0.7998, 0.807], ["O", 0.2752, 0.5708, 0.5798], ["O", 0.2406, 0.0588, 0.8626], ["O", 0.3954, 0.0957, 0.6051], ["O", 0.1882, 0.9584, 0.4758], ["Zn", 0.806, 0.7455, 0.7947], ["Zn", 0.7714, 0.837, 0.48], ["Zn", 0.9681, 0.7166, 0.5147], ["O", 0.7575, 0.4934, 0.9506], ["Zn", 0.3135, 0.0712, 0.4634], ["O", 0.9483, 0.3391, 0.7615], ["N", 0.4812, 0.025, 0.4385], ["Zn", 0.6908, 0.6176, 0.6619], ["Zn", 0.9348, 0.9684, 0.8316], ["O", 0.5246, 0.5468, 0.429], ["O", 0.6137, 0.6336, 0.9869], ["Zn", 0.7106, 0.5809, 0.9009], ["Zn", 0.5883, 0.9167, 0.8686], ["O", 0.8841, 0.3578, 0.4043], ["O", 0.2489, 0.6893, 0.4298], ["O", 0.4924, 0.4767, 0.7382], ["O", 0.9154, 0.8807, 0.508], ["Zn", 0.987, 0.583, 0.919], ["O", 0.4564, 0.2744, 0.8518], ["Zn", 0.643, 0.9467, 0.5624], ["Zn", 0.2233, 0.7904, 0.4755], ["Zn", 0.1865, 0.417, 0.5741], ["Zn", 0.1541, 0.6211, 0.709], ["Zn", 0.3325, 0.8378, 0.7014], ["Zn", 0.4518, 0.4475, 0.8618], ["O", 0.4872, 0.94, 0.8205], ["O", 0.1062, 0.3852, 0.5283], ["O", 0.7684, 0.5425, 0.7114], ["O", 0.6947, 0.2648, 0.7176], ["O", 0.4013, 0.7656, 0.4941], ["N", 0.367, 0.3887, 0.9902], ["Zn", 0.4016, 0.4916, 0.5393], ["Zn", 0.4539, 0.0571, 0.7359], ["O", 0.4374, 0.3083, 0.6698], ["O", 0.6341, 0.8654, 0.5129], ["O", 0.2097, 0.7872, 0.8181], ["N", 0.5602, 0.5657, 0.5522], ["Zn", 0.405, 0.6277, 0.4588], ["O", 0.5561, 0.8931, 0.6583], ["O", 0.2114, 0.5494, 0.9645], ["Zn", 0.7434, 0.2059, 0.5978], ["O", 0.6358, 0.4807, 0.862], ["O", 0.2424, 0.2989, 0.9069], ["Zn", 0.5804, 0.3163, 0.7602], ["O", 0.856, 0.2512, 0.4976], ["O", 0.4193, 0.2208, 0.763], ["O", 0.7337, 0.195, 0.4248], ["Zn", 0.49, 0.923, 0.4846], ["Zn", 0.0567, 0.1772, 0.6025], ["O", 0.4139, 0.5781, 0.8218], ["Zn", 0.2097, 0.6882, 0.9306], ["Zn", 0.9092, 0.1432, 0.6678], ["Zn", 0.1266, 0.9945, 0.5233], ["O", 0.4266, 0.343, 0.5736], ["N", 0.3342, 0.0196, 0.6986], ["Zn", 0.1872, 0.7135, 0.5585], ["N", 0.0374, 0.7462, 0.7207], ["O", 0.3902, 0.3751, 0.402], ["Zn", 0.1282, 0.9973, 0.9052], ["O", 0.2366, 0.9851, 0.9523], ["O", 0.6789, 0.363, 0.624], ["O", 0.9499, 0.2902, 0.967], ["Zn", 0.3118, 0.9211, 0.8368], ["O", 0.0719, 0.0439, 0.6416], ["N", 0.6504, 0.6993, 0.7853], ["Zn", 0.637, 0.5793, 0.7461], ["O", 0.6029, 0.7389, 0.8814], ["O", 0.4924, 0.0328, 0.9013], ["O", 0.1316, 0.6716, 0.5071], ["O", 0.0201, 0.0945, 0.5533], ["Zn", 0.4698, 0.7609, 0.628], ["O", 0.3284, 0.487, 0.4888], ["Zn", 0.0797, 0.2729, 0.9272], ["Zn", 0.6145, 0.1313, 0.9299], ["Zn", 0.8971, 0.6672, 0.6944], ["Zn", 0.1051, 0.1766, 0.8436], ["Zn", 0.8628, 0.4162, 0.6269], ["Zn", 0.8478, 0.234, 0.7966], ["Zn", 0.336, 0.2783, 0.8094], ["Zn", 0.9012, 0.7078, 0.5992], ["O", 0.235, 0.5133, 0.6745], ["Zn", 0.5571, 0.4677, 0.5994], ["O", 0.8005, 0.8762, 0.5913], ["O", 0.3131, 0.7923, 0.897], ["O", 0.2036, 0.8928, 0.5654], ["O", 0.8815, 0.8909, 0.4039], ["Zn", 0.2973, 0.6634, 0.8535], ["O", 0.1828, 0.563, 0.7622], ["Zn", 0.5161, 0.7305, 0.5365]]}, "structure_after_r2scan": {"lattice_angstrom": [[10.88, 0.0, 0.0], [0.0, 10.88, 0.0], [0.0, 0.0, 34.871]], "sites_fractional": [["Si", 0.9785, 0.999, 0.3896], ["Si", 0.2833, 0.265, 0.3939], ["Si", 0.9881, 0.4682, 0.3985], ["Si", 0.2702, 0.7538, 0.3882], ["Si", 0.4712, 0.9717, 0.3923], ["Si", 0.7746, 0.2665, 0.3856], ["Si", 0.4854, 0.4875, 0.3886], ["Si", 0.7804, 0.7804, 0.3959], ["Si", 0.1293, 0.37, 0.3556], ["Si", 0.3775, 0.1213, 0.3519], ["Si", 0.1233, 0.8762, 0.3544], ["Si", 0.3752, 0.6193, 0.3477], ["Si", 0.6284, 0.3791, 0.351], ["Si", 0.875, 0.1252, 0.3459], ["Si", 0.6288, 0.874, 0.3547], ["Si", 0.8821, 0.6232, 0.358], ["Si", 0.0065, 0.2528, 0.3122], ["Si", 0.2474, 0.999, 0.3133], ["Si", 0.0001, 0.7484, 0.3148], ["Si", 0.2452, 0.4947, 0.3124], ["Si", 0.502, 0.2497, 0.3129], ["Si", 0.7448, 0.9973, 0.3118], ["Si", 0.5043, 0.7512, 0.3129], ["Si", 0.7558, 0.5068, 0.314], ["Si", 0.125, 0.125, 0.273], ["Si", 0.375, 0.375, 0.273], ["Si", 0.125, 0.625, 0.273], ["Si", 0.375, 0.875, 0.273], ["Si", 0.625, 0.125, 0.273], ["Si", 0.875, 0.375, 0.273], ["Si", 0.625, 0.625, 0.273], ["Si", 0.875, 0.875, 0.273], ["Si", 0.0, 0.0, 0.234], ["Si", 0.25, 0.25, 0.234], ["Si", 0.0, 0.5, 0.234], ["Si", 0.25, 0.75, 0.234], ["Si", 0.5, 0.0, 0.234], ["Si", 0.75, 0.25, 0.234], ["Si", 0.5, 0.5, 0.234], ["Si", 0.75, 0.75, 0.234], ["Si", 0.125, 0.375, 0.195], ["Si", 0.375, 0.125, 0.195], ["Si", 0.125, 0.875, 0.195], ["Si", 0.375, 0.625, 0.195], ["Si", 0.625, 0.375, 0.195], ["Si", 0.875, 0.125, 0.195], ["Si", 0.625, 0.875, 0.195], ["Si", 0.875, 0.625, 0.195], ["Si", 0.0, 0.25, 0.156], ["Si", 0.25, 0.0, 0.156], ["Si", 0.0, 0.75, 0.156], ["Si", 0.25, 0.5, 0.156], ["Si", 0.5, 0.25, 0.156], ["Si", 0.75, 0.0, 0.156], ["Si", 0.5, 0.75, 0.156], ["Si", 0.75, 0.5, 0.156], ["Si", 0.125, 0.125, 0.117], ["Si", 0.375, 0.375, 0.117], ["Si", 0.125, 0.625, 0.117], ["Si", 0.375, 0.875, 0.117], ["Si", 0.625, 0.125, 0.117], ["Si", 0.875, 0.375, 0.117], ["Si", 0.625, 0.625, 0.117], ["Si", 0.875, 0.875, 0.117], ["Si", 0.0001, 0.9973, 0.0783], ["Si", 0.2492, 0.2499, 0.0781], ["Si", 0.9936, 0.5046, 0.0777], ["Si", 0.247, 0.7556, 0.078], ["Si", 0.4988, 0.0017, 0.076], ["Si", 0.7467, 0.2518, 0.0768], ["Si", 0.502, 0.4988, 0.0778], ["Si", 0.7503, 0.7515, 0.0764], ["Si", 0.1217, 0.3807, 0.0415], ["Si", 0.3706, 0.125, 0.0363], ["Si", 0.1214, 0.8751, 0.0364], ["Si", 0.3748, 0.631, 0.0419], ["Si", 0.6226, 0.3737, 0.0353], ["Si", 0.8707, 0.1185, 0.0404], ["Si", 0.6297, 0.8816, 0.0361], ["Si", 0.8714, 0.6249, 0.0349], ["Si", 0.0097, 0.2354, 0.0067], ["Si", 0.2148, 0.0287, 0.9979], ["Si", 0.9831, 0.766, 0.9961], ["Si", 0.2622, 0.4946, 0.0047], ["Si", 0.4663, 0.2769, 0.9984], ["Si", 0.7814, 0.9795, 0.9956], ["Si", 0.5158, 0.7345, 0.0027], ["Si", 0.7193, 0.5253, 0.9955], ["Zn", 0.1372, 0.4901, 0.486], ["Zn", 0.5779, 0.1597, 0.4458], ["O", 0.7338, 0.7455, 0.4381], ["O", 0.5165, 0.5827, 0.6473], ["Zn", 0.4224, 0.0062, 0.6512], ["Zn", 0.3334, 0.2402, 0.7141], ["Zn", 0.7244, 0.9195, 0.6423], ["O", 0.0176, 0.8866, 0.881], ["O", 0.0699, 0.7173, 0.6086], ["O", 0.8468, 0.5818, 0.6397], ["O", 0.1566, 0.2318, 0.7119], ["Zn", 0.2131, 0.6228, 0.6317], ["Zn", 0.9676, 0.2729, 0.5373], ["Zn", 0.8449, 0.091, 0.9022], ["Zn", 0.0215, 0.1698, 0.7481], ["O", 0.0149, 0.1342, 0.8962], ["O", 0.2712, 0.2255, 0.4395], ["O", 0.7365, 0.1016, 0.6464], ["Zn", 0.7408, 0.0841, 0.7346], ["O", 0.1392, 0.6019, 0.8796], ["Zn", 0.469, 0.6865, 0.9162], ["O", 0.8798, 0.8706, 0.9834], ["O", 0.9795, 0.1088, 0.8072], ["N", 0.603, 0.9778, 0.7503], ["Zn", 0.5902, 0.6256, 0.8339], ["N", 0.9133, 0.0559, 0.7203], ["N", 0.1716, 0.3232, 0.823], ["O", 0.1146, 0.1388, 0.9893], ["Zn", 0.3542, 0.9608, 0.5654], ["O", 0.289, 0.7823, 0.6483], ["O", 0.9006, 0.2772, 0.591], ["Zn", 0.349, 0.2542, 0.6197], ["Zn", 0.391, 0.922, 0.9319], ["Zn", 0.3337, 0.4119, 0.9369], ["N", 0.6727, 0.2222, 0.8021], ["O", 0.3911, 0.5371, 0.9025], ["Zn", 0.8357, 0.3472, 0.9273], ["Zn", 0.1406, 0.8807, 0.6201], ["Zn", 0.4221, 0.4774, 0.6843], ["O", 0.7322, 0.2317, 0.9002], ["Zn", 0.4646, 0.1874, 0.5455], ["O", 0.7489, 0.036, 0.9534], ["O", 0.4867, 0.8425, 0.5802], ["Zn", 0.8359, 0.3709, 0.7181], ["Zn", 0.6909, 0.2267, 0.5124], ["O", 0.5358, 0.2647, 0.4892], ["Zn", 0.8528, 0.8283, 0.8976], ["O", 0.1699, 0.2959, 0.6183], ["Zn", 0.3638, 0.5804, 0.7682], ["Zn", 0.3952, 0.344, 0.4645], ["O", 0.4979, 0.2291, 0.9555], ["Zn", 0.1135, 0.3528, 0.6703], ["Zn", 0.8926, 0.9622, 0.5591], ["O", 0.7601, 0.7826, 0.6819], ["O", 0.4041, 0.7404, 0.7427], ["O", 0.7744, 0.9585, 0.8683], ["Zn", 0.139, 0.4197, 0.8688], ["Zn", 0.0996, 0.4077, 0.7807], ["O", 0.3956, 0.0501, 0.5181], ["O", 0.0366, 0.7168, 0.9549], ["Zn", 0.904, 0.1841, 0.4512], ["Zn", 0.6305, 0.861, 0.7098], ["Zn", 0.5879, 0.0667, 0.804], ["Zn", 0.1701, 0.0694, 0.6836], ["O", 0.8643, 0.6612, 0.8916], ["O", 0.4544, 0.7862, 0.963], ["O", 0.8715, 0.6156, 0.5501], ["Zn", 0.6519, 0.2918, 0.8533], ["O", 0.6458, 0.1239, 0.5567], ["Zn", 0.7139, 0.5762, 0.5451], ["Zn", 0.109, 0.7346, 0.7754], ["O", 0.014, 0.0895, 0.4243], ["Zn", 0.971, 0.8967, 0.7174], ["O", 0.9884, 0.411, 0.9026], ["O", 0.9345, 0.3198, 0.6722], ["Zn", 0.525, 0.8208, 0.7782], ["O", 0.0418, 0.498, 0.4397], ["O", 0.3738, 0.8592, 0.3956], ["Zn", 0.6158, 0.2546, 0.6679], ["Zn", 0.3652, 0.1659, 0.8898], ["Zn", 0.0606, 0.7383, 0.8538], ["O", 0.9568, 0.7933, 0.8081], ["O", 0.2681, 0.5631, 0.58], ["O", 0.2427, 0.0551, 0.8639], ["O", 0.3857, 0.0867, 0.6054], ["O", 0.183, 0.9529, 0.475], ["Zn", 0.8066, 0.7385, 0.7961], ["Zn", 0.7706, 0.8363, 0.4816], ["Zn", 0.963, 0.7097, 0.5151], ["O", 0.7596, 0.4912, 0.9512], ["Zn", 0.3098, 0.0658, 0.4636], ["O", 0.9434, 0.3322, 0.7628], ["N", 0.4788, 0.0225, 0.4385], ["Zn", 0.685, 0.6071, 0.663], ["Zn", 0.9361, 0.9608, 0.8338], ["O", 0.525, 0.5472, 0.4286], ["O", 0.614, 0.6308, 0.9866], ["Zn", 0.7136, 0.5781, 0.901], ["Zn", 0.5947, 0.9084, 0.8712], ["O", 0.881, 0.3593, 0.4032], ["O", 0.2477, 0.6881, 0.4293], ["O", 0.4882, 0.467, 0.7388], ["O", 0.9161, 0.8778, 0.51], ["Zn", 0.9882, 0.5758, 0.9211], ["O", 0.4561, 0.2667, 0.8522], ["Zn", 0.6338, 0.9396, 0.5641], ["Zn", 0.2209, 0.7849, 0.4763], ["Zn", 0.1808, 0.4082, 0.5747], ["Zn", 0.1482, 0.6102, 0.7098], ["Zn", 0.3293, 0.8278, 0.7019], ["Zn", 0.4555, 0.4395, 0.8622], ["O", 0.4877, 0.9291, 0.8237], ["O", 0.1034, 0.3763, 0.5281], ["O", 0.7635, 0.5355, 0.7123], ["O", 0.6892, 0.2552, 0.7181], ["O", 0.3999, 0.7616, 0.4934], ["N", 0.366, 0.39, 0.9907], ["Zn", 0.3947, 0.4867, 0.5401], ["Zn", 0.4453, 0.0441, 0.7379], ["O", 0.4317, 0.2958, 0.6702], ["O", 0.6315, 0.8615, 0.5138], ["O", 0.2123, 0.7779, 0.8189], ["N", 0.5523, 0.5614, 0.5535], ["Zn", 0.4024, 0.623, 0.4585], ["O", 0.5492, 0.884, 0.6593], ["O", 0.2105, 0.5493, 0.964], ["Zn", 0.7365, 0.1996, 0.5982], ["O", 0.6389, 0.4729, 0.8627], ["O", 0.2414, 0.2944, 0.9075], ["Zn", 0.5738, 0.3066, 0.7606], ["O", 0.8515, 0.2435, 0.4979], ["O", 0.413, 0.211, 0.7634], ["O", 0.7326, 0.1919, 0.4243], ["Zn", 0.4895, 0.9188, 0.4843], ["Zn", 0.0498, 0.1671, 0.6035], ["O", 0.4157, 0.5697, 0.8219], ["Zn", 0.2071, 0.6893, 0.9306], ["Zn", 0.8976, 0.1366, 0.6701], ["Zn", 0.111, 0.9831, 0.5218], ["O", 0.42, 0.3357, 0.5738], ["N", 0.3268, 0.0113, 0.6993], ["Zn", 0.1796, 0.7054, 0.5592], ["N", 0.0342, 0.7385, 0.7222], ["O", 0.3906, 0.373, 0.4019], ["Zn", 0.131, 0.996, 0.9068], ["O", 0.2389, 0.9821, 0.9533], ["O", 0.6715, 0.3539, 0.6246], ["O", 0.9486, 0.2872, 0.9676], ["Zn", 0.3124, 0.908, 0.8426], ["O", 0.0641, 0.0328, 0.6418], ["N", 0.6513, 0.6917, 0.7862], ["Zn", 0.6316, 0.5703, 0.7476], ["O", 0.6028, 0.729, 0.8827], ["O", 0.4966, 0.0267, 0.9029], ["O", 0.1269, 0.6656, 0.5071], ["O", 0.0134, 0.0878, 0.5535], ["Zn", 0.4639, 0.7517, 0.6285], ["O", 0.3249, 0.4831, 0.4888], ["Zn", 0.0798, 0.2687, 0.9285], ["Zn", 0.6138, 0.1307, 0.9321], ["Zn", 0.8912, 0.6601, 0.6968], ["Zn", 0.1052, 0.1705, 0.845], ["Zn", 0.8551, 0.4076, 0.628], ["Zn", 0.8452, 0.2248, 0.7983], ["Zn", 0.3335, 0.2698, 0.8104], ["Zn", 0.8942, 0.6994, 0.6005], ["O", 0.228, 0.5033, 0.6746], ["Zn", 0.5503, 0.4601, 0.6003], ["O", 0.791, 0.8707, 0.5925], ["O", 0.3144, 0.7908, 0.8968], ["O", 0.1934, 0.8853, 0.5647], ["O", 0.8806, 0.8921, 0.403], ["Zn", 0.2978, 0.6511, 0.8543], ["O", 0.1811, 0.5554, 0.7628], ["Zn", 0.5088, 0.7264, 0.5371]]}, "definitions": "The barrier for holes is the channel's valence edge less the insulator's, and that for electrons is the insulator's conduction edge less the channel's. By our own rule, the glass's valence edge passes over one filled level for every 20 anions, which in oxides usually puts it 0.2 to 0.7 eV under the highest, and with nitrogen can put it further. Its conduction edge passes over up to as many empty levels that are spread over fewer than ten atoms.", "notes_on_the_results": {"why_null": "Most of this design's stacks have no gap, so charge can cross their interfaces and pin the line-up. The mean barriers are left null, as are those of each stack with no gap."}, "run_times": ["r²SCAN and HSE06 on the channel's crystal in our DFT code (8 atoms): 26 s on 16 vCPUs (Intel Xeon).", "melt, quench and vibrations of the glass with PET-MAD, 6 runs (144 atoms): 1,784 to 2,940 s each on 4 vCPUs (AMD EPYC, Intel Xeon).", "r²SCAN relaxation of the glass in our DFT code, 6 runs (144 atoms): 286 to 1,308 s each on 16 vCPUs (AMD EPYC, Intel Xeon).", "levels of the glass in our DFT code, once with HSE06 and twice with dielectric-dependent PBE0, 6 runs (144 atoms): 701 to 1,025 s each on 16 vCPUs (AMD EPYC, Intel Xeon).", "melt and quench of the insulator on the channel with PET-MAD, 10 runs (263 atoms): 603 to 1,566 s each on 16 vCPUs (AMD EPYC, Intel Xeon).", "r²SCAN relaxation of the stack in our DFT code, 10 runs (263 atoms): 178 to 522 s each on 16 vCPUs (AMD EPYC, Intel Xeon)."]}